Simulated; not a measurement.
{"series": "on several surfaces: first SiMe₂(NMe₂)₂ binds at X–H and loses NMe₂ as HNMe₂; and in this step H₂O replaces the grafted group's NMe₂ with OH, releasing HNMe₂", "what_changes": "the surface", "about": "These values are gathered from the members' own records, and the series may have further members that aren't given here. A pair of members is compared in the methods that have both. The methods disagree on it if two put it in opposite orders, each by more than any stated margin, and it's otherwise too close to tell if one is within that margin. Signs are counted likewise. A percentage is null where the mean size is within the margin. Agreement between methods doesn't show that they're right.", "quantities": [{"quantity": "the barrier from the lowest earlier minimum on the surface to the saddle, in eV", "methods_and_checks": [{"for": ["amorphous SiO₂ with 4.1 OH per nm²", "α-cristobalite SiO₂(101) with 4.9 single silanols per nm²"], "about": "Plane-wave PAW DFT on slabs in the DFT code, with no zero-point terms. A learned potential proposed the structures, r²SCAN+rVV10 converged them, and any other method is a single point on those. This sort of step missed our check against measurements. Against 4 measured apparent activation energies, of silanes with silica's OH and of water with Al–CH₃, with zero-point terms added, r²SCAN+rVV10 was off by 0.27 eV on average (31% of their mean size), and too low in 2. On the same structures the error was 0.26 eV (30%) in HSE06-D3(BJ), 0.28 eV (33%) in rev-vdW-DF2, 0.48 eV (56%) in RPBE. Of 5 differences over 0.3 eV between those cases, r²SCAN+rVV10 had the right sign in 3, and was off by 0.45 eV (55%) on average. One reference was measured in supercritical CO₂, and one is our slope through two measured rates. No barrier of a metal precursor, or on a nitride, was checked. As a rough test of energies, one molecule's ligand exchanges in r²SCAN+rVV10 released this share of a whole cycle's measured heat, which includes the film's condensation: 72% for Al₂O₃. RPBE has no dispersion term, so can put a state that dispersion binds, as it does a large adsorbed molecule, far too high. The methods' agreement is therefore also counted without it. A value “on a cluster” is a hybrid's on the slab, corrected to the named method on a cluster that is cut from it, and so isn't independent of that hybrid's."}, {"for": ["hydroxylated monoclinic HfO₂(-111), with 2.3 terminal OH and 2.3 bridging OH per nm²", "hydroxylated α-Al₂O₃(0001), with 15.3 bridging OH per nm²"], "about": "Plane-wave PAW DFT on slabs in the DFT code, with no zero-point terms. A learned potential proposed the structures, r²SCAN+rVV10 converged them, and any other method is a single point on those. This sort of step missed our check against measurements. Against 4 measured apparent activation energies, of silanes with silica's OH and of water with Al–CH₃, with zero-point terms added, r²SCAN+rVV10 was off by 0.27 eV on average (31% of their mean size), and too low in 2. On the same structures the error was 0.26 eV (30%) in HSE06-D3(BJ), 0.28 eV (33%) in rev-vdW-DF2, 0.48 eV (56%) in RPBE. Of 5 differences over 0.3 eV between those cases, r²SCAN+rVV10 had the right sign in 3, and was off by 0.45 eV (55%) on average. One reference was measured in supercritical CO₂, and one is our slope through two measured rates. No barrier of a metal precursor, or on a nitride, was checked. As a rough test of energies, one molecule's ligand exchanges in r²SCAN+rVV10 released this share of a whole cycle's measured heat, which includes the film's condensation: 72% for Al₂O₃. RPBE has no dispersion term, so can put a state that dispersion binds, as it does a large adsorbed molecule, far too high. The methods' agreement is therefore also counted without it."}], "members": [{"member": "amorphous SiO₂ with 4.1 OH per nm²", "note": "Only a later part of the step has a saddle."}, {"member": "hydroxylated monoclinic HfO₂(-111), with 2.3 terminal OH and 2.3 bridging OH per nm²", "note": "Its own record lists a doubt. It counts from the gas bound at another site.", "r²SCAN+rVV10": 2.42, "HSE06-D3(BJ)": 2.46, "rev-vdW-DF2": 2.13, "RPBE": 1.59, "ωB97M-V": 2.7}, {"member": "hydroxylated α-Al₂O₃(0001), with 15.3 bridging OH per nm²", "r²SCAN+rVV10": 1.63, "HSE06-D3(BJ)": 1.78, "rev-vdW-DF2": 1.64, "RPBE": 1.8, "ωB97M-V": 1.69}, {"member": "α-cristobalite SiO₂(101) with 4.9 single silanols per nm²", "note": "Its own record lists a doubt.", "r²SCAN+rVV10": 0.89, "CCSD(T) on a cluster": 1.0, "HSE06-D3(BJ)": 1.04, "rev-vdW-DF2": 0.9, "RPBE": 1.06, "ωB97M-V": 0.96}], "agreement": {"margin": 0.03, "all methods but RPBE and CCSD(T) on a cluster": {"on_each_member's_sign": {"agree": 3, "disagree": 0}, "on_each_pair's_order": {"agree": 3, "disagree": 0}}, "all methods": {"on_each_member's_sign": {"agree": 3, "disagree": 0}, "on_each_pair's_order": {"agree": 2, "disagree": 1}}, "HSE06-D3(BJ) against r²SCAN+rVV10": {"on_each_member's_sign": {"agree": 3, "disagree": 0}, "on_each_pair's_order": {"agree": 3, "disagree": 0}, "mean_difference": 0.113, "mean_absolute_difference_as_percent_of_the_mean_size": 6.9, "mean_absolute_difference_in_changes_between_members_as_percent_of_their_mean_size": 7.2}, "rev-vdW-DF2 against r²SCAN+rVV10": {"on_each_member's_sign": {"agree": 3, "disagree": 0}, "on_each_pair's_order": {"agree": 3, "disagree": 0}, "mean_difference": -0.09, "mean_absolute_difference_as_percent_of_the_mean_size": 6.3, "mean_absolute_difference_in_changes_between_members_as_percent_of_their_mean_size": 19.6}, "ωB97M-V against r²SCAN+rVV10": {"on_each_member's_sign": {"agree": 3, "disagree": 0}, "on_each_pair's_order": {"agree": 3, "disagree": 0}, "mean_difference": 0.137, "mean_absolute_difference_as_percent_of_the_mean_size": 8.3, "mean_absolute_difference_in_changes_between_members_as_percent_of_their_mean_size": 14.4}, "RPBE against r²SCAN+rVV10": {"on_each_member's_sign": {"agree": 3, "disagree": 0}, "on_each_pair's_order": {"agree": 2, "disagree": 1}, "mean_difference": -0.163, "mean_absolute_difference_as_percent_of_the_mean_size": 23.7, "mean_absolute_difference_in_changes_between_members_as_percent_of_their_mean_size": 65.4}}}, {"quantity": "the largest rise on the whole way from the reactants to the products, any desorption included, in eV", "methods_and_checks": [{"for": ["amorphous SiO₂ with 4.1 OH per nm²", "α-cristobalite SiO₂(101) with 4.9 single silanols per nm²"], "about": "Plane-wave PAW DFT on slabs in the DFT code, with no zero-point terms. A learned potential proposed the structures, r²SCAN+rVV10 converged them, and any other method is a single point on those. This sort of step missed our check against measurements. Against 4 measured apparent activation energies, of silanes with silica's OH and of water with Al–CH₃, with zero-point terms added, r²SCAN+rVV10 was off by 0.27 eV on average (31% of their mean size), and too low in 2. On the same structures the error was 0.26 eV (30%) in HSE06-D3(BJ), 0.28 eV (33%) in rev-vdW-DF2, 0.48 eV (56%) in RPBE. Of 5 differences over 0.3 eV between those cases, r²SCAN+rVV10 had the right sign in 3, and was off by 0.45 eV (55%) on average. One reference was measured in supercritical CO₂, and one is our slope through two measured rates. No barrier of a metal precursor, or on a nitride, was checked. As a rough test of energies, one molecule's ligand exchanges in r²SCAN+rVV10 released this share of a whole cycle's measured heat, which includes the film's condensation: 72% for Al₂O₃. RPBE has no dispersion term, so can put a state that dispersion binds, as it does a large adsorbed molecule, far too high. The methods' agreement is therefore also counted without it. A value “on a cluster” is a hybrid's on the slab, corrected to the named method on a cluster that is cut from it, and so isn't independent of that hybrid's."}, {"for": ["hydroxylated monoclinic HfO₂(-111), with 2.3 terminal OH and 2.3 bridging OH per nm²", "hydroxylated α-Al₂O₃(0001), with 15.3 bridging OH per nm²"], "about": "Plane-wave PAW DFT on slabs in the DFT code, with no zero-point terms. A learned potential proposed the structures, r²SCAN+rVV10 converged them, and any other method is a single point on those. This sort of step missed our check against measurements. Against 4 measured apparent activation energies, of silanes with silica's OH and of water with Al–CH₃, with zero-point terms added, r²SCAN+rVV10 was off by 0.27 eV on average (31% of their mean size), and too low in 2. On the same structures the error was 0.26 eV (30%) in HSE06-D3(BJ), 0.28 eV (33%) in rev-vdW-DF2, 0.48 eV (56%) in RPBE. Of 5 differences over 0.3 eV between those cases, r²SCAN+rVV10 had the right sign in 3, and was off by 0.45 eV (55%) on average. One reference was measured in supercritical CO₂, and one is our slope through two measured rates. No barrier of a metal precursor, or on a nitride, was checked. As a rough test of energies, one molecule's ligand exchanges in r²SCAN+rVV10 released this share of a whole cycle's measured heat, which includes the film's condensation: 72% for Al₂O₃. RPBE has no dispersion term, so can put a state that dispersion binds, as it does a large adsorbed molecule, far too high. The methods' agreement is therefore also counted without it."}], "members": [{"member": "amorphous SiO₂ with 4.1 OH per nm²", "note": "Only a later part of the step has a saddle."}, {"member": "hydroxylated monoclinic HfO₂(-111), with 2.3 terminal OH and 2.3 bridging OH per nm²", "note": "Its own record lists a doubt. It counts from the gas bound at another site.", "r²SCAN+rVV10": 2.42, "HSE06-D3(BJ)": 2.46, "rev-vdW-DF2": 2.13, "RPBE": 1.59, "ωB97M-V": 2.7}, {"member": "hydroxylated α-Al₂O₃(0001), with 15.3 bridging OH per nm²", "r²SCAN+rVV10": 1.63, "HSE06-D3(BJ)": 1.78, "rev-vdW-DF2": 1.64, "RPBE": 1.8, "ωB97M-V": 1.69}, {"member": "α-cristobalite SiO₂(101) with 4.9 single silanols per nm²", "note": "Its own record lists a doubt.", "r²SCAN+rVV10": 0.89, "CCSD(T) on a cluster": 1.0, "HSE06-D3(BJ)": 1.04, "rev-vdW-DF2": 0.9, "RPBE": 1.06, "ωB97M-V": 0.96}], "agreement": {"margin": 0.03, "all methods but RPBE and CCSD(T) on a cluster": {"on_each_member's_sign": {"agree": 3, "disagree": 0}, "on_each_pair's_order": {"agree": 3, "disagree": 0}}, "all methods": {"on_each_member's_sign": {"agree": 3, "disagree": 0}, "on_each_pair's_order": {"agree": 2, "disagree": 1}}, "HSE06-D3(BJ) against r²SCAN+rVV10": {"on_each_member's_sign": {"agree": 3, "disagree": 0}, "on_each_pair's_order": {"agree": 3, "disagree": 0}, "mean_difference": 0.113, "mean_absolute_difference_as_percent_of_the_mean_size": 6.9, "mean_absolute_difference_in_changes_between_members_as_percent_of_their_mean_size": 7.2}, "rev-vdW-DF2 against r²SCAN+rVV10": {"on_each_member's_sign": {"agree": 3, "disagree": 0}, "on_each_pair's_order": {"agree": 3, "disagree": 0}, "mean_difference": -0.09, "mean_absolute_difference_as_percent_of_the_mean_size": 6.3, "mean_absolute_difference_in_changes_between_members_as_percent_of_their_mean_size": 19.6}, "ωB97M-V against r²SCAN+rVV10": {"on_each_member's_sign": {"agree": 3, "disagree": 0}, "on_each_pair's_order": {"agree": 3, "disagree": 0}, "mean_difference": 0.137, "mean_absolute_difference_as_percent_of_the_mean_size": 8.3, "mean_absolute_difference_in_changes_between_members_as_percent_of_their_mean_size": 14.4}, "RPBE against r²SCAN+rVV10": {"on_each_member's_sign": {"agree": 3, "disagree": 0}, "on_each_pair's_order": {"agree": 2, "disagree": 1}, "mean_difference": -0.163, "mean_absolute_difference_as_percent_of_the_mean_size": 23.7, "mean_absolute_difference_in_changes_between_members_as_percent_of_their_mean_size": 65.4}}}, {"quantity": "the saddle's energy from the gas, in eV", "methods_and_checks": [{"for": ["amorphous SiO₂ with 4.1 OH per nm²", "α-cristobalite SiO₂(101) with 4.9 single silanols per nm²"], "about": "Plane-wave PAW DFT on slabs in the DFT code, with no zero-point terms. A learned potential proposed the structures, r²SCAN+rVV10 converged them, and any other method is a single point on those. This sort of step missed our check against measurements. Against 4 measured apparent activation energies, of silanes with silica's OH and of water with Al–CH₃, with zero-point terms added, r²SCAN+rVV10 was off by 0.27 eV on average (31% of their mean size), and too low in 2. On the same structures the error was 0.26 eV (30%) in HSE06-D3(BJ), 0.28 eV (33%) in rev-vdW-DF2, 0.48 eV (56%) in RPBE. Of 5 differences over 0.3 eV between those cases, r²SCAN+rVV10 had the right sign in 3, and was off by 0.45 eV (55%) on average. One reference was measured in supercritical CO₂, and one is our slope through two measured rates. No barrier of a metal precursor, or on a nitride, was checked. As a rough test of energies, one molecule's ligand exchanges in r²SCAN+rVV10 released this share of a whole cycle's measured heat, which includes the film's condensation: 72% for Al₂O₃. RPBE has no dispersion term, so can put a state that dispersion binds, as it does a large adsorbed molecule, far too high. The methods' agreement is therefore also counted without it. A value “on a cluster” is a hybrid's on the slab, corrected to the named method on a cluster that is cut from it, and so isn't independent of that hybrid's."}, {"for": ["hydroxylated monoclinic HfO₂(-111), with 2.3 terminal OH and 2.3 bridging OH per nm²", "hydroxylated α-Al₂O₃(0001), with 15.3 bridging OH per nm²"], "about": "Plane-wave PAW DFT on slabs in the DFT code, with no zero-point terms. A learned potential proposed the structures, r²SCAN+rVV10 converged them, and any other method is a single point on those. This sort of step missed our check against measurements. Against 4 measured apparent activation energies, of silanes with silica's OH and of water with Al–CH₃, with zero-point terms added, r²SCAN+rVV10 was off by 0.27 eV on average (31% of their mean size), and too low in 2. On the same structures the error was 0.26 eV (30%) in HSE06-D3(BJ), 0.28 eV (33%) in rev-vdW-DF2, 0.48 eV (56%) in RPBE. Of 5 differences over 0.3 eV between those cases, r²SCAN+rVV10 had the right sign in 3, and was off by 0.45 eV (55%) on average. One reference was measured in supercritical CO₂, and one is our slope through two measured rates. No barrier of a metal precursor, or on a nitride, was checked. As a rough test of energies, one molecule's ligand exchanges in r²SCAN+rVV10 released this share of a whole cycle's measured heat, which includes the film's condensation: 72% for Al₂O₃. RPBE has no dispersion term, so can put a state that dispersion binds, as it does a large adsorbed molecule, far too high. The methods' agreement is therefore also counted without it."}], "members": [{"member": "amorphous SiO₂ with 4.1 OH per nm²", "note": "Only a later part of the step has a saddle."}, {"member": "hydroxylated monoclinic HfO₂(-111), with 2.3 terminal OH and 2.3 bridging OH per nm²", "note": "Its own record lists a doubt.", "r²SCAN+rVV10": 1.11, "HSE06-D3(BJ)": 1.24, "rev-vdW-DF2": 1.01, "RPBE": 0.99, "ωB97M-V": 1.44}, {"member": "hydroxylated α-Al₂O₃(0001), with 15.3 bridging OH per nm²", "r²SCAN+rVV10": 0.97, "HSE06-D3(BJ)": 1.15, "rev-vdW-DF2": 1.02, "RPBE": 1.56, "ωB97M-V": 1.07}, {"member": "α-cristobalite SiO₂(101) with 4.9 single silanols per nm²", "note": "Its own record lists a doubt.", "r²SCAN+rVV10": 0.14, "CCSD(T) on a cluster": 0.31, "HSE06-D3(BJ)": 0.29, "rev-vdW-DF2": 0.2, "RPBE": 0.71, "ωB97M-V": 0.27}], "agreement": {"margin": 0.03, "all methods but RPBE and CCSD(T) on a cluster": {"on_each_member's_sign": {"agree": 3, "disagree": 0}, "on_each_pair's_order": {"agree": 2, "disagree": 0, "too_close_to_tell": 1}}, "all methods": {"on_each_member's_sign": {"agree": 3, "disagree": 0}, "on_each_pair's_order": {"agree": 2, "disagree": 1}}, "HSE06-D3(BJ) against r²SCAN+rVV10": {"on_each_member's_sign": {"agree": 3, "disagree": 0}, "on_each_pair's_order": {"agree": 3, "disagree": 0}, "mean_difference": 0.153, "mean_absolute_difference_as_percent_of_the_mean_size": 20.7, "mean_absolute_difference_in_changes_between_members_as_percent_of_their_mean_size": 5.2}, "rev-vdW-DF2 against r²SCAN+rVV10": {"on_each_member's_sign": {"agree": 3, "disagree": 0}, "on_each_pair's_order": {"agree": 2, "disagree": 0, "too_close_to_tell": 1}, "mean_difference": 0.00333, "mean_absolute_difference_as_percent_of_the_mean_size": 9.5, "mean_absolute_difference_in_changes_between_members_as_percent_of_their_mean_size": 16.5}, "ωB97M-V against r²SCAN+rVV10": {"on_each_member's_sign": {"agree": 3, "disagree": 0}, "on_each_pair's_order": {"agree": 3, "disagree": 0}, "mean_difference": 0.187, "mean_absolute_difference_as_percent_of_the_mean_size": 25.2, "mean_absolute_difference_in_changes_between_members_as_percent_of_their_mean_size": 23.7}, "RPBE against r²SCAN+rVV10": {"on_each_member's_sign": {"agree": 3, "disagree": 0}, "on_each_pair's_order": {"agree": 2, "disagree": 1}, "mean_difference": 0.347, "mean_absolute_difference_as_percent_of_the_mean_size": 57.7, "mean_absolute_difference_in_changes_between_members_as_percent_of_their_mean_size": 73.2}}}, {"quantity": "the adsorption energy, in eV", "methods_and_checks": [{"for": ["amorphous SiO₂ with 4.1 OH per nm²", "α-cristobalite SiO₂(101) with 4.9 single silanols per nm²"], "about": "Plane-wave PAW DFT on slabs in the DFT code, with no zero-point terms. A learned potential proposed the structures, r²SCAN+rVV10 converged them, and any other method is a single point on those. This sort of step missed our check against measurements. Against 4 measured apparent activation energies, of silanes with silica's OH and of water with Al–CH₃, with zero-point terms added, r²SCAN+rVV10 was off by 0.27 eV on average (31% of their mean size), and too low in 2. On the same structures the error was 0.26 eV (30%) in HSE06-D3(BJ), 0.28 eV (33%) in rev-vdW-DF2, 0.48 eV (56%) in RPBE. Of 5 differences over 0.3 eV between those cases, r²SCAN+rVV10 had the right sign in 3, and was off by 0.45 eV (55%) on average. One reference was measured in supercritical CO₂, and one is our slope through two measured rates. No barrier of a metal precursor, or on a nitride, was checked. As a rough test of energies, one molecule's ligand exchanges in r²SCAN+rVV10 released this share of a whole cycle's measured heat, which includes the film's condensation: 72% for Al₂O₃. RPBE has no dispersion term, so can put a state that dispersion binds, as it does a large adsorbed molecule, far too high. The methods' agreement is therefore also counted without it. A value “on a cluster” is a hybrid's on the slab, corrected to the named method on a cluster that is cut from it, and so isn't independent of that hybrid's."}, {"for": ["hydroxylated monoclinic HfO₂(-111), with 2.3 terminal OH and 2.3 bridging OH per nm²", "hydroxylated α-Al₂O₃(0001), with 15.3 bridging OH per nm²"], "about": "Plane-wave PAW DFT on slabs in the DFT code, with no zero-point terms. A learned potential proposed the structures, r²SCAN+rVV10 converged them, and any other method is a single point on those. This sort of step missed our check against measurements. Against 4 measured apparent activation energies, of silanes with silica's OH and of water with Al–CH₃, with zero-point terms added, r²SCAN+rVV10 was off by 0.27 eV on average (31% of their mean size), and too low in 2. On the same structures the error was 0.26 eV (30%) in HSE06-D3(BJ), 0.28 eV (33%) in rev-vdW-DF2, 0.48 eV (56%) in RPBE. Of 5 differences over 0.3 eV between those cases, r²SCAN+rVV10 had the right sign in 3, and was off by 0.45 eV (55%) on average. One reference was measured in supercritical CO₂, and one is our slope through two measured rates. No barrier of a metal precursor, or on a nitride, was checked. As a rough test of energies, one molecule's ligand exchanges in r²SCAN+rVV10 released this share of a whole cycle's measured heat, which includes the film's condensation: 72% for Al₂O₃. RPBE has no dispersion term, so can put a state that dispersion binds, as it does a large adsorbed molecule, far too high. The methods' agreement is therefore also counted without it."}], "members": [{"member": "amorphous SiO₂ with 4.1 OH per nm²", "note": "Its own record lists a doubt. Its path starts with one bond already parted, for which no saddle was located. It lies at whichever site of one amorphous patch its own search chose, so a difference from another member can be that of their sites.", "r²SCAN+rVV10": -0.58, "CCSD(T) on a cluster": -0.51, "HSE06-D3(BJ)": -0.57, "rev-vdW-DF2": -0.54, "RPBE": -0.34, "ωB97M-V": -0.53}, {"member": "hydroxylated monoclinic HfO₂(-111), with 2.3 terminal OH and 2.3 bridging OH per nm²", "note": "Its own record lists a doubt.", "r²SCAN+rVV10": -1.31, "HSE06-D3(BJ)": -1.22, "rev-vdW-DF2": -1.12, "RPBE": -0.61, "ωB97M-V": -1.26}, {"member": "hydroxylated α-Al₂O₃(0001), with 15.3 bridging OH per nm²", "r²SCAN+rVV10": -0.67, "HSE06-D3(BJ)": -0.64, "rev-vdW-DF2": -0.62, "RPBE": -0.24, "ωB97M-V": -0.61}, {"member": "α-cristobalite SiO₂(101) with 4.9 single silanols per nm²", "note": "Its own record lists a doubt.", "r²SCAN+rVV10": -0.76, "CCSD(T) on a cluster": -0.69, "HSE06-D3(BJ)": -0.75, "rev-vdW-DF2": -0.69, "RPBE": -0.36, "ωB97M-V": -0.69}], "agreement": {"margin": 0.03, "all methods but CCSD(T) on a cluster and RPBE": {"on_each_member's_sign": {"agree": 4, "disagree": 0}, "on_each_pair's_order": {"agree": 6, "disagree": 0}}, "all methods": {"on_each_member's_sign": {"agree": 4, "disagree": 0}, "on_each_pair's_order": {"agree": 4, "disagree": 1, "too_close_to_tell": 1}}, "HSE06-D3(BJ) against r²SCAN+rVV10": {"on_each_member's_sign": {"agree": 4, "disagree": 0}, "on_each_pair's_order": {"agree": 6, "disagree": 0}, "mean_difference": 0.035, "mean_absolute_difference_as_percent_of_the_mean_size": 4.2, "mean_absolute_difference_in_changes_between_members_as_percent_of_their_mean_size": 11.4}, "rev-vdW-DF2 against r²SCAN+rVV10": {"on_each_member's_sign": {"agree": 4, "disagree": 0}, "on_each_pair's_order": {"agree": 6, "disagree": 0}, "mean_difference": 0.0875, "mean_absolute_difference_as_percent_of_the_mean_size": 10.5, "mean_absolute_difference_in_changes_between_members_as_percent_of_their_mean_size": 20.6}, "ωB97M-V against r²SCAN+rVV10": {"on_each_member's_sign": {"agree": 4, "disagree": 0}, "on_each_pair's_order": {"agree": 6, "disagree": 0}, "mean_difference": 0.0575, "mean_absolute_difference_as_percent_of_the_mean_size": 6.9, "mean_absolute_difference_in_changes_between_members_as_percent_of_their_mean_size": 3.1}, "RPBE against r²SCAN+rVV10": {"on_each_member's_sign": {"agree": 4, "disagree": 0}, "on_each_pair's_order": {"agree": 4, "disagree": 1, "too_close_to_tell": 1}, "mean_difference": 0.443, "mean_absolute_difference_as_percent_of_the_mean_size": 53.3, "mean_absolute_difference_in_changes_between_members_as_percent_of_their_mean_size": 61.8}, "CCSD(T) on a cluster against r²SCAN+rVV10": {"on_each_member's_sign": {"agree": 2, "disagree": 0}, "on_each_pair's_order": {"agree": 1, "disagree": 0}, "mean_difference": 0.07, "mean_absolute_difference_as_percent_of_the_mean_size": 10.4, "mean_absolute_difference_in_changes_between_members_as_percent_of_their_mean_size": 0.0}}}, {"quantity": "the reaction energy, in eV", "methods_and_checks": [{"for": ["amorphous SiO₂ with 4.1 OH per nm²", "α-cristobalite SiO₂(101) with 4.9 single silanols per nm²"], "about": "Plane-wave PAW DFT on slabs in the DFT code, with no zero-point terms. A learned potential proposed the structures, r²SCAN+rVV10 converged them, and any other method is a single point on those. This sort of step missed our check against measurements. Against 4 measured apparent activation energies, of silanes with silica's OH and of water with Al–CH₃, with zero-point terms added, r²SCAN+rVV10 was off by 0.27 eV on average (31% of their mean size), and too low in 2. On the same structures the error was 0.26 eV (30%) in HSE06-D3(BJ), 0.28 eV (33%) in rev-vdW-DF2, 0.48 eV (56%) in RPBE. Of 5 differences over 0.3 eV between those cases, r²SCAN+rVV10 had the right sign in 3, and was off by 0.45 eV (55%) on average. One reference was measured in supercritical CO₂, and one is our slope through two measured rates. No barrier of a metal precursor, or on a nitride, was checked. As a rough test of energies, one molecule's ligand exchanges in r²SCAN+rVV10 released this share of a whole cycle's measured heat, which includes the film's condensation: 72% for Al₂O₃. RPBE has no dispersion term, so can put a state that dispersion binds, as it does a large adsorbed molecule, far too high. The methods' agreement is therefore also counted without it. A value “on a cluster” is a hybrid's on the slab, corrected to the named method on a cluster that is cut from it, and so isn't independent of that hybrid's."}, {"for": ["hydroxylated monoclinic HfO₂(-111), with 2.3 terminal OH and 2.3 bridging OH per nm²", "hydroxylated α-Al₂O₃(0001), with 15.3 bridging OH per nm²"], "about": "Plane-wave PAW DFT on slabs in the DFT code, with no zero-point terms. A learned potential proposed the structures, r²SCAN+rVV10 converged them, and any other method is a single point on those. This sort of step missed our check against measurements. Against 4 measured apparent activation energies, of silanes with silica's OH and of water with Al–CH₃, with zero-point terms added, r²SCAN+rVV10 was off by 0.27 eV on average (31% of their mean size), and too low in 2. On the same structures the error was 0.26 eV (30%) in HSE06-D3(BJ), 0.28 eV (33%) in rev-vdW-DF2, 0.48 eV (56%) in RPBE. Of 5 differences over 0.3 eV between those cases, r²SCAN+rVV10 had the right sign in 3, and was off by 0.45 eV (55%) on average. One reference was measured in supercritical CO₂, and one is our slope through two measured rates. No barrier of a metal precursor, or on a nitride, was checked. As a rough test of energies, one molecule's ligand exchanges in r²SCAN+rVV10 released this share of a whole cycle's measured heat, which includes the film's condensation: 72% for Al₂O₃. RPBE has no dispersion term, so can put a state that dispersion binds, as it does a large adsorbed molecule, far too high. The methods' agreement is therefore also counted without it."}], "members": [{"member": "amorphous SiO₂ with 4.1 OH per nm²", "note": "Its own record lists a doubt. It lies at whichever site of one amorphous patch its own search chose, so a difference from another member can be that of their sites.", "r²SCAN+rVV10": -0.43, "CCSD(T) on a cluster": -0.41, "HSE06-D3(BJ)": -0.42, "rev-vdW-DF2": -0.38, "RPBE": -0.7, "ωB97M-V": -0.43}, {"member": "hydroxylated monoclinic HfO₂(-111), with 2.3 terminal OH and 2.3 bridging OH per nm²", "note": "Its own record lists a doubt.", "r²SCAN+rVV10": -0.61, "HSE06-D3(BJ)": -0.54, "rev-vdW-DF2": -0.59, "RPBE": -1.22, "ωB97M-V": -0.54}, {"member": "hydroxylated α-Al₂O₃(0001), with 15.3 bridging OH per nm²", "r²SCAN+rVV10": -0.56, "HSE06-D3(BJ)": -0.49, "rev-vdW-DF2": -0.5, "RPBE": -0.93, "ωB97M-V": -0.49}, {"member": "α-cristobalite SiO₂(101) with 4.9 single silanols per nm²", "note": "Its own record lists a doubt.", "r²SCAN+rVV10": -0.47, "HSE06-D3(BJ)": -0.43, "rev-vdW-DF2": -0.39, "RPBE": -0.76, "ωB97M-V": -0.47}], "agreement": {"margin": 0.03, "all methods but CCSD(T) on a cluster and RPBE": {"on_each_member's_sign": {"agree": 4, "disagree": 0}, "on_each_pair's_order": {"agree": 4, "disagree": 0, "too_close_to_tell": 2}}, "all methods": {"on_each_member's_sign": {"agree": 4, "disagree": 0}, "on_each_pair's_order": {"agree": 4, "disagree": 0, "too_close_to_tell": 2}}, "HSE06-D3(BJ) against r²SCAN+rVV10": {"on_each_member's_sign": {"agree": 4, "disagree": 0}, "on_each_pair's_order": {"agree": 5, "disagree": 0, "too_close_to_tell": 1}, "mean_difference": 0.0475, "mean_absolute_difference_as_percent_of_the_mean_size": 9.2, "mean_absolute_difference_in_changes_between_members_as_percent_of_their_mean_size": 33.3}, "rev-vdW-DF2 against r²SCAN+rVV10": {"on_each_member's_sign": {"agree": 4, "disagree": 0}, "on_each_pair's_order": {"agree": 5, "disagree": 0, "too_close_to_tell": 1}, "mean_difference": 0.0525, "mean_absolute_difference_as_percent_of_the_mean_size": 10.1, "mean_absolute_difference_in_changes_between_members_as_percent_of_their_mean_size": 30.2}, "ωB97M-V against r²SCAN+rVV10": {"on_each_member's_sign": {"agree": 4, "disagree": 0}, "on_each_pair's_order": {"agree": 5, "disagree": 0, "too_close_to_tell": 1}, "mean_difference": 0.035, "mean_absolute_difference_as_percent_of_the_mean_size": 6.8, "mean_absolute_difference_in_changes_between_members_as_percent_of_their_mean_size": 44.4}, "RPBE against r²SCAN+rVV10": {"on_each_member's_sign": {"agree": 4, "disagree": 0}, "on_each_pair's_order": {"agree": 6, "disagree": 0}, "mean_difference": -0.385, "mean_absolute_difference_as_percent_of_the_mean_size": 74.4, "mean_absolute_difference_in_changes_between_members_as_percent_of_their_mean_size": 174.6}}}]}